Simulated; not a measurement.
{"formula": "AlBr3", "space_group": "P2_1/c", "property": "relaxed structure and ground state", "method": {"name": "vdW-DF2", "program": "VASP 6.6.1", "in_general": "The crystal is relaxed with density functional theory in VASP, a plane-wave PAW code, using vdW-DF2, a nonlocal van der Waals functional, with spin. DFT starts from a learned potential's guess (PET-MAD or PET-OMat) where that lies near the starting structure, and from the starting structure too where the guess goes far. A few collinear magnetic orders are tried wherever a moment survives, and the relaxation keeps the starting symmetry unless such an order lowers it. All this is at 0 K, for perfectly ordered crystals, without zero-point energy, spin–orbit coupling or a Hubbard U. VASP gives the energies, forces and stresses, and our own optimiser moves the atoms and the cell, with the stress corrected for the finite cutoff."}, "structure": {"cell": {"a": 7.783, "b": 7.052, "c": 10.361, "beta": 97.03}, "sites": [["Al", "4e", 0.1994, 0.0955, 0.0524], ["Br", "4e", 0.0784, 0.5709, 0.3497], ["Br", "4e", 0.2519, 0.0941, 0.509], ["Br", "4e", 0.4035, 0.5882, 0.6707]], "relaxed_in": "vdW-DF2", "starting_structure": "a measured one from the Crystallography Open Database", "before_relaxation": {"space_group": "P2_1/c", "cell": {"a": 7.525, "b": 7.095, "c": 10.301, "beta": 96.45}, "sites": [["Al", "4e", 0.1975, 0.0918, 0.0508], ["Br", "4e", 0.0815, 0.5686, 0.3537], ["Br", "4e", 0.2499, 0.1075, 0.5096], ["Br", "4e", 0.4007, 0.5847, 0.6676]]}}, "values": {"volume_Å3_per_atom": 35.28, "density_g_per_cm3": 3.14, "formation_energy_eV_per_atom": -1.186, "band_gap_eV": 3.46, "least_direct_gap_eV": 3.46, "magnetic_order": "none"}, "measured": ["Measured at 293 K: a = 7.525 Å, b = 7.095 Å, c = 10.301 Å and β = 96.45° (Acta Chemica Scandinavica, 1997; COD 1557154). The relaxed volume is 3.3% larger. In the measured cell, the relaxed fractional coordinates put every atom within 0.10 Å of its measured place."], "notes_on_the_results": {"notes": ["Relaxed AlBr₃: space group P2_1/c, 16 atoms in the primitive cell, 35.28 Å³ per atom, 3.14 g/cm³", "Neighbours: Al has 4 Br at 2.28 to 2.50 Å [AlBr₄ tetrahedron, angles 93 to 121°]. Br1 has 2 Al at 2.49 and 2.50 Å (87° apart). Br2 has 1 Al at 2.28 Å. Br3 has 1 Al at 2.29 Å. The shortest Al–Al distance is 3.44 Å.", "The strongest bonds, judged by their lengths, form separate Al₂Br₆ groups, and the shortest contact between those is Br–Br at 4.00 Å.", "Formation energy: −1.186 eV per atom, from fcc Al (space group Fm-3m) and solid Br₂ (space group Cmce).", "Magnetism: no moments survive from a start with parallel spins.", "Band gap (vdW-DF2): 3.46 eV, direct, at Γ."]}, "run_times": {"this_calculation": ["VASP, vdW-DF2 single point (16 atoms, 8 k-points, spin-polarised, light settings): 44 s on 32 vCPUs (AMD EPYC).", "The learned potential PET-OMat, finite-difference Hessian to precondition DFT's relaxation, 2 runs (16 atoms): 8 s each on 4 vCPUs (Intel Xeon).", "VASP, vdW-DF2 relaxation, 2 runs (16 atoms): 2.2 min (36 k-points, 3 steps) and 3.5 min (8 k-points, 8 steps) on 32 vCPUs (AMD EPYC).", "VASP, vdW-DF2 single point with band energies (16 atoms, 18 k-points, bands at 60 k-points): 1.9 min on 32 vCPUs (Intel Xeon).", "Together these used 4.5 vCPU-hours."]}}